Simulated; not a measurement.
{"formula": "EuHP4O12", "space_group": "P-1", "property": "refractive index and optical absorption", "method": {"name": "r²SCAN by independent particles, moved to HSE06's gap, without excitons, local fields, phonons or spin–orbit coupling", "program": "dft", "known_error": "We have no test on magnets, and in our tests on 54 other crystals with direct gaps over 1.2 eV, it missed the refractive index measured below the gap by 3% on average."}, "notes": ["Spin–orbit coupling, which is left out, splits a partly filled f shell, and may change the gap and this spectrum markedly.", "The onsets share the error of HSE06's gap. We have no test on trivalent europium, whose empty 4f level may set the gap, and in our tests on three chalcogenides of divalent europium, whose gaps start from 4f levels, HSE06 was 1 to 1.5 eV narrower than the measured gap.", "Coordinates of k are in the reciprocal axes of the conventional cell.", "The remaining notes are on the crystal's structure and ground state.", "r²SCAN puts Eu's filled 4f levels too high, which narrows the gap of a compound of divalent Eu or closes it, and its volume can be 5% too small. It also binds trivalent Eu too weakly, by about 0.6 eV for each Eu atom beyond its usual error, in our test against measurement.", "Beside the open 4f shell of trivalent Ce, Eu or Yb, the gap in r²SCAN usually opens at the 4f levels, and was 4 to 8 times too narrow in our tests on five oxides.", "r²SCAN can choose the wrong magnetic order, or give one to a crystal that really has none."], "caution": "Some of these results are doubtful; see the notes after them.", "values": {"refractive_index_at_long_wavelengths": 1.56, "electronic_permittivity": 2.44, "refractive_index_at_589_nm": 1.57, "refractive_index_at_589_nm_by_polarisation": {"nearly perpendicular to the bc plane": 1.55, "at 41° from b": 1.56, "at 49° from b": 1.6}, "birefringence_at_long_wavelengths": 0.045, "birefringence_at_589_nm": 0.05, "abbe_number": 58, "onset_of_direct_absorption_at_1_per_μm_eV": 3.85, "onset_above_band_gap_eV": 0.02, "onset_of_direct_absorption_at_10_per_μm_eV": 4.72, "direct_absorption_at_589_nm_per_μm": 0, "efficiency_of_an_ideal_solar_cell_0.5_μm_thick_by_direct_absorption_percent": 0.1}, "structure": {"cell": {"a": 7.187, "b": 8.881, "c": 8.571, "alpha": 99.23, "beta": 106.48, "gamma": 112.24}, "sites": [["Eu", "2i", 0.095, 0.2599, 0.2652], ["H", "2i", 0.4903, 0.75, 0.86], ["P", "2i", 0.0702, 0.6568, 0.3792], ["P", "2i", 0.2097, 0.8935, 0.187], ["P", "2i", 0.3859, 0.4184, 0.7131], ["P", "2i", 0.424, 0.1511, 0.8703], ["O", "2i", 0.0567, 0.7609, 0.0209], ["O", "2i", 0.096, 0.6965, 0.5617], ["O", "2i", 0.1644, 0.5497, 0.3135], ["O", "2i", 0.1621, 0.8373, 0.3437], ["O", "2i", 0.1817, 0.4288, 0.7436], ["O", "2i", 0.1932, 0.0262, 0.8012], ["O", "2i", 0.2346, 0.0699, 0.2108], ["O", "2i", 0.3194, 0.3033, 0.5403], ["O", "2i", 0.4413, 0.4025, 0.2319], ["O", "2i", 0.4462, 0.8125, 0.9383], ["O", "2i", 0.4495, 0.9056, 0.228], ["O", "2i", 0.4615, 0.3344, 0.8558]], "relaxed_in": "r²SCAN", "starting_structure": "a measured one from the Crystallography Open Database"}, "ground_state": {"method": "r²SCAN", "program": "dft", "energy_above_hull_meV_per_atom": 0, "magnetic_order": "ferromagnetic", "kind_of_order_is_decided_in_this_method": false}, "notes_on_the_results": {"notes": ["Every transition is moved up by 3.00 eV, which makes the least direct gap 3.84 eV, as in HSE06. That is also its band gap, to within 0.02 eV.", "The transition across r²SCAN's least direct gap, at a point near k = (0.25, 0.2, −0.12), is forbidden or nearly so: its Kane energy 2|p|²/m is under 0.01 eV. No transition at that point up to 3.0 eV higher has a mean Kane energy of 1 eV.", "Some polarisation reaches 1 per μm at 3.84 eV, and at 4.26 eV all of them do, a spread of 0.41 eV. The first polarisation lies at 38° from b and the last at 28° from a, 81° apart. In between, the strongest absorption falls back to 0.18 per μm, at 4.15 eV.", "Up to 11 eV, the mean ε₂, smoothed by 0.1 eV, has peaks of 0.49 at 4.7 eV and 0.65 at 10.3 eV.", "The shift exceeds the gap that it corrects, so the strength of the absorption near the edge is uncertain. Where that absorption is strong, the index is uncertain too, even at long wavelengths. In a magnet one shift for all transitions is crude, and those within an ion's own shell, which colour many such crystals, are missing. r²SCAN misplaces the f levels of Eu, so the transitions from or to them are unreliable.", "The remaining notes are on the crystal's structure and ground state.", "Its Eu has a moment of about 6 μB, which marks it as trivalent, or nearly so. The real trivalent ion has no moment in its ground state, since its orbital moment, which is left out here, cancels its spin. r²SCAN also puts its one empty majority-spin 4f level at or just above the Fermi level, which closes any real gap or makes it far too narrow.", "The magnetic order is undecided, since the lowest states are too close to rank with confidence."]}, "run_times": {"this_property": ["HSE06 single point with band energies (36 atoms, 3×3×3 k-mesh, bands at 9 k-points, spin-polarised): 2.1 min on 32 vCPUs (AMD EPYC).", "r²SCAN single point with independent-particle optics, 2 runs (36 atoms, 96 k-points, spin-polarised): 4.1 min (1 k-point for the optics, 70 empty bands) and 21 min (126 empty bands, k·p interpolation between the k-points) on 16 vCPUs (AMD EPYC).", "Together these used 7.9 vCPU-hours."]}}